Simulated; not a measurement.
{"formula": "UNi4In", "space_group": "F-43m", "property": "Bader charges", "method": {"name": "r²SCAN, with Bader's analysis of the density", "program": "our DFT code", "known_error": "In our tests on over 100 crystals, our DFT code's and VASP's mean charges of an element differed by 0.01 e in the median, and by about 0.3 e at most, in perchlorates, where our DFT code's match a calculation with all the electrons."}, "notes": ["A Bader charge is not an oxidation state: in a salt it's usually smaller, and in an alloy it also counts how the atoms share the space.", "Our own script averages the atoms' charges, and gives any maximum of the density on a bond between two like atoms of a non-metal or metalloid to those atoms.", "Electrons between the atoms, as in an electride, count as an atom's unless the density has a maximum there.", "The values leave out spin–orbit coupling.", "The remaining notes are on the crystal's structure and ground state.", "A partly filled 5f shell has several states in r²SCAN, and a calculation can end in one that is up to 0.1 eV per atom above the lowest, with another gap and another ranking of the magnetic orders. In our tests, r²SCAN's volumes for metals with moments on uranium ran from 4% too small to 7% too large.", "DFT can miss strong correlation in the 5f bands of uranium, so the real states at the Fermi level may be quite different.", "r²SCAN can give a metal moments that are too large, or that the real one lacks, and can choose the wrong order."], "caution": "The crystal's structure or ground state is in some doubt; see the notes after the results.", "structure": {"cell": {"a": 7.005}, "sites": [["U", "4a", 0, 0, 0], ["Ni", "16e", 0.6238, 0.6238, 0.6238], ["In", "4c", 0.25, 0.25, 0.25]], "relaxed_in": "r²SCAN", "starting_structure": "a calculated one from the Materials Project"}, "values": {"mean_charges_e": {"U": 1.3, "Ni": -0.39, "In": 0.26}, "mean_basin_volumes_Å3": {"U": 18.8, "Ni": 12.6, "In": 16.6}}, "ground_state": {"method": "r²SCAN", "program": "our DFT code", "energy_above_hull_meV_per_atom": 1, "magnetic_order": "antiferromagnetic", "kind_of_order_is_decided_in_this_method": false}, "notes_on_the_results": {"notes": ["The remaining notes are on the crystal's structure and ground state.", "The ground state's moments on uranium are the spins alone, without the orbital moments that spin–orbit coupling brings. The real moments on uranium, and their order, may be quite different, and in many such metals they vanish.", "The magnetic order is undecided, since the lowest states are too close to rank with confidence.", "In its magnetic order, a distortion strains the crystal by up to 0.4%, which is averaged out in the structure that is given."]}, "run_times": {"this_property": ["Our DFT code, r²SCAN single point with Bader charges (12 atoms, 512 k-points, spin-polarised): 41 s on 16 vCPUs (AMD EPYC)."]}}